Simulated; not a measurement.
{"formula": "Cs2SnI6", "space_group": "Fm-3m", "property": "an insulator's gap by self-consistent GW, with excitons in the screening", "method": {"name": "QSGW with the vertex, starting from the crystal as relaxed in r²SCAN+rVV10", "program": "VASP 6.6.1; our DFT code", "as_run": ["QSGW with the vertex, by VASP on top of our DFT code's G₀W₀, on the structure that r²SCAN+rVV10 relaxed in our DFT code, without spin–orbit coupling or phonons. Starting from HSE06, the levels and orbitals are iterated in both G and the screening, first plainly and then with the attraction between electrons and holes in the screening."], "by_quantity": ["band gap, least direct gap: QSGW with the vertex"], "in_general": "Quasiparticle self-consistent GW, with a vertex that adds the attraction between electrons and holes to its screening, and so removes most of plain QSGW's excess. A like method missed measured gaps by 0.3 eV on average over 101 crystals (Großmann and colleagues, 2025). Spin–orbit coupling and phonons, which both narrow gaps, are left out. Our DFT code calculates the first step and VASP the further cycles. Our own scripts extrapolate the first step in plane waves and k-points, add the cycles' change, corrected for their coarse mesh, and interpolate onto denser bands.", "caveats": ["The vertex's step is from 4 k-points, with 37 filled bands and 67 empty ones. The numerical error is about ±0.19 eV, its largest part from the vertex's bands and cycles."]}, "notes": ["QSGW with the vertex, by VASP on top of our DFT code's G₀W₀, on the structure that r²SCAN+rVV10 relaxed in our DFT code, without spin–orbit coupling or phonons. Starting from HSE06, the levels and orbitals are iterated in both G and the screening, first plainly and then with the attraction between electrons and holes in the screening.", "The attraction between electrons and holes makes the electrons screen more strongly, and that is what narrows the gap."], "structure": {"cell": {"a": 11.613}, "sites": [["Cs", "8c", 0.25, 0.25, 0.25], ["Sn", "4a", 0, 0, 0], ["I", "24e", 0.2474, 0, 0]], "relaxed_in": "r²SCAN+rVV10", "starting_structure": "a measured one from the Crystallography Open Database"}, "values": {"band_gap_by_QSGW_with_the_vertex_in_eV": 1.73, "least_direct_gap_by_QSGW_with_the_vertex_in_eV": 1.73}, "notes_on_the_results": {"notes": ["Band gap by QSGW with the vertex: 1.73 eV, direct, at Γ. Other k-points, in another valley or along a flat band, lie so near an edge in energy that whether the gap is direct is too close to tell. Taken at face value, the valence band is 0.02 eV lower at X than at Γ.", "Between the two edge states HSE06 gives a gap of 0.78 eV, one step of GW from it gives 1.77, QSGW gives 2.06 and QSGW with the vertex gives 1.73.", "Spin–orbit coupling narrows r²SCAN's gap by 0.09 eV, which isn't included."], "on_the_method": {"uncertainty_of_the_calculation": {"band gap": "0.19 eV"}}}, "run_times": {"this_calculation": ["Our DFT code, G₀W₀@HSE06 quasiparticle energies with their ground state, 2 runs (9 atoms, 956 bands, 100 eV screening cutoff): 25 s (1 k-point) and 1.7 min (16 k-points) on 4 vCPUs (Intel Xeon).", "Our DFT code, G₀W₀@HSE06 quasiparticle energies with their ground state, 4 runs (9 atoms): from 31 s (1 k-point, 1,028 bands, 105 eV screening cutoff) to 72 s (1 k-point, 3,799 bands, 260 eV screening cutoff) on 16 vCPUs, summing to 3.3 min.", "Our DFT code, r²SCAN+rVV10 single point with band energies (9 atoms, 4×4×4 k-mesh, bands at 4 k-points): 8 s on 4 vCPUs (Intel Xeon).", "Our DFT code, r²SCAN single point, 2 runs (9 atoms): 6 s (3×3×3 k-mesh) and 17 s (5×5×5 k-mesh) on 4 vCPUs (Intel Xeon).", "Our DFT code, r²SCAN single point with band energies, 3 runs (9 atoms, 4×4×4 k-mesh): from 7 s (bands at 2 k-points) to 14 s (bands at 32 k-points) on 4 vCPUs (Intel Xeon), summing to 34 s.", "Our DFT code, r²SCAN+SOC single point with band energies, 2 runs (9 atoms, 4×4×4 k-mesh): 16 s (bands at 9 k-points) and 29 s (with a search for the band edges over many further k-points) on 16 vCPUs (Intel Xeon)."]}}